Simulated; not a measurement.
{"title": "A matched pair for the selective deposition of Ru: Ru(EtCp)(NC₄H₄), with no inhibitor, on Si₃N₄ and on SiO₂", "precursor": "Ru(EtCp)(NC₄H₄) [(ethylcyclopentadienyl)(pyrrolyl)ruthenium]", "co-reactant": "H₂ [hydrogen]", "series": ["Selective deposition: Ru(EtCp)(NC₄H₄) [(ethylcyclopentadienyl)(pyrrolyl)ruthenium], with no inhibitor, on two surfaces. The first is each member in turn, and the second is amorphous SiO₂ with 4.1 OH per nm²", "Selective deposition: each precursor, with no inhibitor, on two surfaces. The first is amorphous Si₃N₄ with 4.3 NH₂ and 4.3 NH per nm², and the second is amorphous SiO₂ with 4.1 OH per nm²"], "method": "Plane-wave PAW DFT, on periodic slabs. Learned potentials quenched any glass and proposed the poses and paths, and r²SCAN+rVV10 refined the lowest, so it gives the structures, bond lengths and charges. The other functionals' energies are single points on those structures, with hybrids only where the slab has a gap. A lower pose or path may exist, and only a few sorts of first reaction were searched.", "known_errors": "Such calculations failed our test of whether they predict a measured selectivity. A kinetic rule, which we fixed beforehand, turned their energies into a call of growth on one surface, on the other, or with no selectivity. It was right for 22 of 50 published cases (44%), where always saying “no selectivity” is right for 25. Of the 25 selective cases it got 6 and had 3 backwards, and it called 9 of the other 25 selective. Where all the functionals agreed it was right for 19 of 38. On 24 further cases it got 11, as does that same guess. This tests the slabs, the energies and that rule together, and says nothing of any one energy's accuracy. The simpler comparisons of rates that are given here weren't tested themselves, and neither they nor the methods' agreement should be read as a forecast of whether or where a film grows. Each surface is one small, ideal patch, which is taken to stay as it is. A rate is that of the most reactive site that was found, however scarce, so a face with few such sites can seem as reactive as one with many. Steps, grain boundaries, dirt, later reactions, the precursor's decomposition in the gas and the growth of nuclei are left out, so a ratio of first steps' rates isn't a film's selectivity. This method's transition states missed our check against measurements: r²SCAN+rVV10 put 18 of 19, mostly of small molecules on silicon and metals, lower against the gas than experiments do, and was off by 0.38 eV on average (76% of their mean size, or 3.7 decades in a rate at 250 °C), and rev-vdW-DF2 by 0.30 eV (59%). A second check judged r²SCAN+rVV10's mean errors by pass marks that we fixed beforehand. Its measurements are mostly of small molecules, and its desorptions mostly of weakly bound ones, near 200 K. The 55 free-energy barriers to desorption from metals were 22% off, mostly too high, which passes, but is no better than guessing one value for all (rev-vdW-DF2 was 30% off, mostly too low, and misses). Without Au and Ag r²SCAN+rVV10's error is 32%, which would miss. The 31 on bare oxides and graphite were 18% off, which passes (rev-vdW-DF2 was 29% off, and misses). The 20 prefactors of desorption were 1.5 decades off, mostly too high, which only just passes, but is no better than guessing one value for all. The 16 free-energy barriers to a first reaction on metals were 26% off, mostly too low, which misses (rev-vdW-DF2 was 26% off, mostly too low, and misses). The 14 free-energy barriers to a layer's decomposition on metals were 51% off, mostly too high, which misses, and is no better than guessing one value for all (rev-vdW-DF2 was 50% off, and misses). The worst was four times too high, in a perfect layer that left its fragments no free site, and 3 more layers gave no value. The 10 chances that a precursor reacts at a collision were 4.2 decades off, too high in 8, which misses, and is no better than guessing one value for all (rev-vdW-DF2 was 4.0 decades off, too high in 8, and misses). About half of those references are our estimates from the dose that saturates a face, whereas the calculation is for its best site. The 12 chances that H₂ or CH₄ reacts at a collision with a metal were 1.6 decades off, too high in 12, which passes (rev-vdW-DF2 was 1.0 decades off, too high in 10, and passes). The 43 full layers' densities were 27% off, which misses. On metals the outcome was right for 42 of 43 molecules that react on heating, and 18 of 27 that leave whole, which misses. Another 5 of its slowest cases hadn't ended. No rate was checked for a precursor of Mo, Ru or Hf, on a native oxide, or for any precursor on a layer. The Si₃N₄ slab isn't in its lowest form. The values here count from the slab as it was prepared, unless they say otherwise. The SiO₂ slab isn't in its lowest form. The values here count from the slab as it was prepared, unless they say otherwise.", "definitions": "Energies are electronic ones, in eV, with no zero-point term. A binding energy, a top and a reaction energy count from the surface and the molecule apart, and are negative where they lie lower. A reaction's top is its highest saddle, or what stands in for one, and its products may lie higher still. Its barrier is that top above the whole molecule's bound state, as it's given. No barrier was searched between that state and the gas or a path's start, so the desorption barrier is taken as the binding's size. A reaction's values are those of the site where its path was followed, and its product may lie lower at another. A table of the fastest reaction's rates takes each method's own fastest at each temperature. A star marks what is bound to the surface, and ·H a molecule or ligand that has taken up a hydrogen.", "rates": {"about": "Rates are by transition-state theory, from each named method's energies on r²SCAN+rVV10's structures, with a value for each temperature. The spread is the range of the methods' logarithms. rev-vdW-DF2 and optB88-vdW are close kin, so their agreement shows little. Gases are ideal, with their translation, rigid rotation, symmetry number and spin. Calculated vibrations are r²SCAN+rVV10's harmonic ones, of the whole molecule and of the surface's light atoms that it engages. A small imaginary one counts as real, and any under 50 cm⁻¹ is raised to that. Estimated vibrations come from a rule of ours, which turns a gas's rigid motions into soft vibrations and is fitted to calculated ones, so their prefactors are only typical ones. On 919 calculated states, most of them outside that fit, it misses the free energy's thermal part by 12% on average (about 13-fold in a rate at 280 °C), and by far more with bulky ligands, so it's shifted to match a like calculated state where there is one. Where H₂ meets a precursor's fragment, the estimate for a top or an added product is instead the median of the like calculated ones, which misses those by 7% on average. Every site is taken to cover 0.2 nm², to match the calculated one, to ignore its neighbours and to trap each molecule that strikes it while it's empty. Desorption follows from that by detailed balance. “At once” marks a constant over kT/h, about 10¹³ s⁻¹, where this theory fails and no spread is given. A reaction's rate is how fast an unreacted site is converted for good, if that were its only reaction. A product can fall back until its by-product leaves, or until a further step uses it up, which is assumed to take a second. Only the time that a site spends unreacted is counted, so a rate can exceed that step's. The rate includes the wait for a molecule, so it can't exceed the collisions, and methods that all reach that limit may still differ on the barrier. Tunnelling, other conformers and a weakly bound molecule's free gliding are left out, so the spread isn't the whole error. These are single steps on an ideal face, and not rates of growth.", "celsius": [150, 250, 350], "pressures_Pa": {"precursor": 10, "co-reactant": 100}}, "surfaces": {"Si₃N₄": {"is": "amorphous Si₃N₄ with 4.3 NH₂ and 4.3 NH per nm²", "note": "This is one patch of 1.2 nm² of one glass, whose sites differ from each other and from other patches'. Its top has tetrahedra that share an edge, which may be unusually reactive.", "slab's_band_edges_from_the_vacuum_eV": {"r²SCAN+rVV10": {"highest_filled": -4.53, "lowest_empty": -0.76}, "HSE06-D3(BJ)": {"highest_filled": -5.15, "lowest_empty": -0.75}}}, "SiO₂": {"is": "amorphous SiO₂ with 4.1 OH per nm²", "note": "This is one patch of 1.5 nm² of one glass, whose sites differ from each other and from other patches'. It has strained small rings, and hollows about 5 Å deep.", "slab's_band_edges_from_the_vacuum_eV": {"r²SCAN+rVV10": {"highest_filled": -8.15, "lowest_empty": -1.93}, "HSE06-D3(BJ)": {"highest_filled": -9.09, "lowest_empty": -1.75}}}}, "precursor_on_the_clean_surfaces": {"Si₃N₄": {"cell": "1.16 nm², 105 atoms before the gas, 1×1 k-points and 510 eV", "whole_molecule": {"held_by": "2 hydrogen bonds between its N and the face's H", "shortest_distances_Å": {"its N to the face's H": 2.08}, "bader_charge_of_the_bound_molecule_e": 0.02, "binding_energy_eV": {"r²SCAN+rVV10": -0.95, "rev-vdW-DF2": -0.86, "optB88-vdW": -1.13, "HSE06-D3(BJ)": -1.05, "ωB97M-V": -1.06, "spread": "0.27 eV (28%)"}, "vibrations": "calculated", "desorption": {"log10_prefactor_per_second_at_250_C": 17.9, "log10_rate_constant_per_second": {"r²SCAN+rVV10": [8.1, 10.0, 11.3], "rev-vdW-DF2": [9.1, 10.8, 11.9], "optB88-vdW": [5.9, 8.2, 9.8], "HSE06-D3(BJ)": [6.8, 9.0, 10.4], "ωB97M-V": [6.7, 8.9, 10.3], "spread": [3.2, 2.6, 2.1]}}}, "fastest_reaction_by_r²SCAN+rVV10_at_250_C": {"equation": "N–H* + Ru(EtCp)(NC₄H₄) → N–Ru(EtCp)* + pyrrole", "doubts": ["Its rate, and any one energy for its whole equation, let the by-product leave as the product takes its settled form, which has more bonds to the face. No barrier to that was searched for, so the rate is an upper limit."], "sort": "exchange of its NC₄H₄ with the face's N–H", "lengths_at_its_top_Å": {"N–H, parting": 1.37, "H–N, forming": 1.23, "Ru–N, forming": 2.19}, "barrier_eV": {"r²SCAN+rVV10": 1.22, "rev-vdW-DF2": 1.17, "optB88-vdW": 1.17, "HSE06-D3(BJ)": 1.31, "ωB97M-V": 1.55, "spread": "0.38 eV (31%)"}, "top_eV": {"r²SCAN+rVV10": 0.28, "rev-vdW-DF2": 0.31, "optB88-vdW": 0.04, "HSE06-D3(BJ)": 0.26, "ωB97M-V": 0.49, "spread": "0.45 eV (161%)"}, "vibrations": "calculated", "log10_prefactor_per_second_at_250_C": 12.2}, "log10_rate_of_the_fastest_reaction_per_site_per_second": {"r²SCAN+rVV10": [-5.6, -4.8, -4.2], "rev-vdW-DF2": [-5.6, -4.8, -4.3], "optB88-vdW": [-2.4, -2.2, -2.1], "HSE06-D3(BJ)": [-4.9, -4.3, -3.8], "ωB97M-V": [-7.6, -6.5, -5.7], "spread": [5.2, 4.3, 3.6]}, "other_reactions": [{"equation": "N–H* + Ru(EtCp)(NC₄H₄) → N–Ru(NC₄H₄)* + EtCpH", "r²SCAN+rVV10": {"top_eV": 1.14, "the_same_with_the_product_settled_to_a_lower_form_which_the_rates_do_not_use_eV": 2.87}, "notes_on_the_results": {"doubts": ["At 250 °C its product mostly falls back."]}}]}, "SiO₂": {"cell": "1.45 nm², 101 atoms before the gas, 1×1 k-points and 540 eV", "whole_molecule": {"held_by": "2 hydrogen bonds between its N and the face's H", "shortest_distances_Å": {"its N to the face's H": 1.61}, "bader_charge_of_the_bound_molecule_e": 0.1, "binding_energy_eV": {"r²SCAN+rVV10": -1.49, "rev-vdW-DF2": -1.44, "optB88-vdW": -1.76, "HSE06-D3(BJ)": -1.63, "ωB97M-V": -1.49, "spread": "0.32 eV (21%)"}, "vibrations": "calculated", "desorption": {"log10_prefactor_per_second_at_250_C": 18.8, "log10_rate_constant_per_second": {"r²SCAN+rVV10": [2.0, 5.2, 7.4], "rev-vdW-DF2": [2.6, 5.7, 7.8], "optB88-vdW": [-1.1, 2.7, 5.3], "HSE06-D3(BJ)": [0.4, 3.9, 6.3], "ωB97M-V": [2.0, 5.3, 7.4], "spread": [3.7, 3.0, 2.5]}}}, "fastest_reaction_by_r²SCAN+rVV10_at_250_C": {"equation": "O–H* + Ru(EtCp)(NC₄H₄) → O–Ru(EtCp)* + pyrrole", "doubts": ["Its rate, and any one energy for its whole equation, let the by-product leave as the product takes its settled form, which has more bonds to the face. No barrier to that was searched for, so the rate is an upper limit."], "sort": "exchange of its NC₄H₄ with the face's O–H", "lengths_at_its_top_Å": {"O–H, parting": 1.65, "H–N, forming": 1.05, "Ru–O, forming": 2.64}, "barrier_eV": {"r²SCAN+rVV10": 1.04, "rev-vdW-DF2": 1.03, "optB88-vdW": 0.98, "HSE06-D3(BJ)": 1.23, "ωB97M-V": 1.16, "spread": "0.25 eV (24%)"}, "top_eV": {"r²SCAN+rVV10": -0.46, "rev-vdW-DF2": -0.41, "optB88-vdW": -0.78, "HSE06-D3(BJ)": -0.4, "ωB97M-V": -0.33, "spread": "0.45 eV (98%)"}, "vibrations": "calculated", "log10_prefactor_per_second_at_250_C": 12.6, "notes_on_the_results": {"doubts": ["A path with a saddle 0.73 eV lower was passed over, for its poorer product or its other stages."]}}, "log10_rate_of_the_fastest_reaction_per_site_per_second": {"r²SCAN+rVV10": [-3.6, -0.5, 0.1], "rev-vdW-DF2": [-3.3, -0.7, -0.1], "optB88-vdW": [-3.1, 1.0, 2.6], "HSE06-D3(BJ)": [-4.6, -0.4, 0.3], "ωB97M-V": [-3.5, -0.5, -0.2], "spread": [1.5, 1.7, 2.8]}, "other_reactions": [{"equation": "O–H* + Ru(EtCp)(NC₄H₄) → O–Ru(NC₄H₄)* + EtCpH", "doubts": ["Its rate, and any one energy for its whole equation, let the by-product leave as the product takes its settled form, which has more bonds to the face. No barrier to that was searched for, so the rate is an upper limit.", "Some of these results are doubtful; see the notes after them."], "r²SCAN+rVV10": {"top_eV": 0.42}, "notes_on_the_results": {"doubts": ["Another proposed path, which might be lower, came to nothing in DFT."]}}]}}, "co_reactant_on_what_the_precursor_leaves_at_250_C": {"Si₃N₄": {"the_fragment": "It's the product of N–H* + Ru(EtCp)(NC₄H₄) → N–Ru(EtCp)* + pyrrole. The fragment is taken as given. By r²SCAN+rVV10 at 250 °C and 10 Pa it forms at 10^-4.8 s⁻¹ for each site. That first reaction has doubts of its own. An atom that is called the face's may be the fragment's.", "cell": "1.16 nm², 121 atoms before the gas, 1×1 k-points and 510 eV", "doubts": ["Some of these results are doubtful; see the notes after them."], "whole_molecule": {"held_by": "2 bonds between its H and the face's Ru", "shortest_distances_Å": {"its H to the face's Ru": 1.71}, "its_most_stretched_bond": "H–H, by 18%", "bader_charge_of_the_bound_molecule_e": -0.05, "binding_energy_eV": {"r²SCAN+rVV10": -0.22, "rev-vdW-DF2": -0.16, "optB88-vdW": -0.14, "HSE06-D3(BJ)": -0.21, "ωB97M-V": -0.19, "spread": "0.08 eV (36%)"}, "vibrations": "calculated", "desorption": {"log10_rate_constant_per_second": {"r²SCAN+rVV10": ["at once", "at once", "at once"], "rev-vdW-DF2": ["at once", "at once", "at once"], "optB88-vdW": ["at once", "at once", "at once"], "HSE06-D3(BJ)": ["at once", "at once", "at once"], "ωB97M-V": ["at once", "at once", "at once"]}}}, "fastest_reaction_by_r²SCAN+rVV10_at_250_C": {"equation": "Ru(EtCp)* + H₂ → RuH(EtCp)* + H*, with that H on an atom that held the fragment", "doubts": ["Some of these results are doubtful; see the notes after them."], "sort": "scission of its H–H bond across the fragment's bond to the face", "lengths_at_its_top_Å": {"H–H, parting": 0.96, "H–N, forming": 1.5, "Ru–H, forming": 1.75}, "bader_charge_of_the_gas's_atoms_at_its_end_e": 0.06, "barrier_eV": {"r²SCAN+rVV10": 0.92, "rev-vdW-DF2": 0.98, "optB88-vdW": 1.01, "HSE06-D3(BJ)": 0.81, "ωB97M-V": 0.87, "spread": "0.20 eV (22%)"}, "top_eV": {"r²SCAN+rVV10": 0.69, "rev-vdW-DF2": 0.82, "optB88-vdW": 0.87, "HSE06-D3(BJ)": 0.59, "ωB97M-V": 0.68, "spread": "0.28 eV (41%)"}, "reaction_energy_eV": {"r²SCAN+rVV10": -0.3, "rev-vdW-DF2": -0.17, "optB88-vdW": -0.14, "HSE06-D3(BJ)": -0.38, "ωB97M-V": -0.41, "spread": "0.27 eV (90%)"}, "vibrations": "calculated", "log10_prefactor_per_second_at_250_C": 12.9, "notes_on_the_results": {"doubts": ["An approximate top stands in for its transition state, so its rate is rough. By r²SCAN+rVV10 at 250 °C its product mostly falls back, so its rate rests on the assumed further step, and would be higher if that is quicker.", "Its saddle is DFT's version of a proposed path's top, and wasn't joined to the reactants and the product, so a higher one may lie on the way."]}}, "log10_rate_of_the_fastest_reaction_per_site_per_second": {"r²SCAN+rVV10": [-8.5, -8.8, -8.9], "rev-vdW-DF2": [-10.0, -10.0, -10.0], "optB88-vdW": [-10.4, -10.3, -10.2], "HSE06-D3(BJ)": [-7.6, -8.0, -8.3], "ωB97M-V": [-7.2, -7.8, -8.1], "spread": [3.2, 2.5, 2.1]}, "other_reactions": [{"equation": "Ru(EtCp)* + H₂ → RuH* + EtCpH", "doubts": ["Some of these results are doubtful; see the notes after them."], "r²SCAN+rVV10": {"top_eV": 0.67, "reaction_energy_with_the_by_product_in_the_gas_eV": 3.06, "the_same_with_the_product_settled_to_a_lower_form_which_the_rates_do_not_use_eV": 2.76}, "notes_on_the_results": {"doubts": ["At 250 °C its product mostly falls back.", "One of its bonds parts where no saddle was located, so its saddle is that of another stage.", "A path with a saddle 0.20 eV lower was passed over, for its poorer product or its other stages."]}}], "notes_on_the_results": {"doubts": ["The face has rearranged under the bound molecule, in that 1 of its Ru–N bonds parted. The binding includes that, and no barrier to it was searched for.", "D3's coefficients for Ru switch near these structures, by a step of about 0.13 eV for each such atom, so HSE06-D3(BJ)'s values are less sure."]}}}, "comparison": {"about": "These are calculated steps on ideal slabs, and no forecast of whether or where a film grows, even where the methods agree. A rule that we built on such steps called 22 of 50 published cases of selective deposition rightly (44%), where always saying “no selectivity” gets 25. What follows comes from the same states as the rates above. The precursor's uptake is how often an empty site gains it for at least a second. Where the bound molecule stays that long, every collision is assumed to count, less any that a calculated saddle before that state turns back. Otherwise it's the collisions times the chance of its likeliest reaction that leaves its central atom there. It has a range where a product can fall back or carry that atom off, or where the whole molecule, if it ignored its neighbours, would fill most sites but leaves within a second, as the further step that uses that state up takes a second or no time. Where r²SCAN+rVV10 has a by-product leave within that second, its calculated exit is the further step, and gives no range.", "log10_of_the_precursor's_uptake_on_Si₃N₄_over_that_on_SiO₂": {"r²SCAN+rVV10": ["-9.8 to -4.2", -4.3, -4.3], "rev-vdW-DF2": ["-9.8 to -3.9", -4.1, -4.2], "optB88-vdW": [-6.6, "-6.4 to -4.8", -4.8], "HSE06-D3(BJ)": ["-9.1 to -4.1", "-8.4 to -4.3", -4.2], "ωB97M-V": ["-11.8 to -6.2", -6.0, -5.5], "spread": [5.2, 4.3, 1.3]}, "at_250_C": "By r²SCAN+rVV10, on Si₃N₄ the precursor is taken up by reacting (N–H* + Ru(EtCp)(NC₄H₄) → N–Ru(EtCp)* + pyrrole), at about 10^-5 s⁻¹. On Si₃N₄ part of that reaction's way has no calculated top, so the rate may be too high. On SiO₂ the precursor is taken up by reacting (O–H* + Ru(EtCp)(NC₄H₄) → O–Ru(EtCp)* + pyrrole), at about 10^0 s⁻¹. On SiO₂ part of that reaction's way has no calculated top, so the rate may be too high. On SiO₂ that reaction may have an easier way than the one that is given, so the rate may be too low. Its calculated uptake is at least tenfold faster on SiO₂ by all 5 methods."}, "run_times": {"about": "Measured hours of all the calculations that this pair draws on, most of which other records share. A card is a GPU.", "programs": ["dft", "dft", "PET-MAD-S 1.6.0", "dft-python", "simple-dftd3 1.7"], "r²SCAN+rVV10": {"core_hours": 649.62}, "rev-vdW-DF2": {"core_hours": 21.86}, "optB88-vdW": {"core_hours": 23.72}, "HSE06-D3(BJ)": {"core_hours": 105.99, "card_hours": 0.01}, "ωB97M-V": {"core_hours": 452.53, "card_hours": 0.02}, "searches, and other runs": {"core_hours": 402.7, "card_hours": 0.29}}}